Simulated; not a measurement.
{"formula": "CaAu2Zn2Ga", "space_group": "P-3m1", "property": "optical response and colour of a metal", "method": {"name": "r²SCAN", "program": "dft", "known_error": "In our tests on 21 metals, its reflectance near 633 nm missed the measured one by 4 percentage points in the median, but by 19 to 28 in copper, TiN and AuAl₂, and in an earlier test by 38 in VN."}, "notes": ["The spectrum is that of independent particles, without local fields or spin–orbit coupling. The free electrons' damping isn't calculated, but taken as 0.1 eV. The transitions between bands are smeared by 0.1 eV, and their lifetimes, which would smooth peaks and dips, are left out.", "r²SCAN puts the filled d bands of Au too high, so any transitions from them begin too low, in a true metal by some tenths of an eV.", "The lowest plasmon is taken as the first energy at which ε₁ rises through zero with an ε₂ under 2, or under 5 if that zero is sharp. The strongest peak of energy loss can lie far higher. Over 8 eV ε₁ often grazes zero, so the plasmon can be many eV wide, and another zero could have counted. Its energy hasn't been tested against measurement."], "structure": {"cell": {"a": 4.422, "c": 6.759}, "sites": [["Ca", "1a", 0, 0, 0], ["Au", "2d", "1/3", "2/3", 0.2881], ["Zn", "2d", "1/3", "2/3", 0.7034], ["Ga", "1b", 0, 0, 0.5]], "relaxed_in": "r²SCAN", "starting_structure": "a calculated one from the Alexandria database"}, "values": {"unscreened_plasma_energy_of_free_electrons_eV": 6.91, "least_unscreened_plasma_energy_over_polarisations_eV": 4.92, "polarisation_of_plasmon_and_onset": "across c", "lowest_plasmon_eV": 11.62, "interband_onset_eV": null, "reflectance_percent": {"450 nm": 74, "550 nm": 72, "633 nm": 69, "650 nm": 68}, "permittivity_at_633_nm": {"ε1": -14, "ε2": 19}, "dip_in_reflectance": {"wavelength_nm": 420, "reflectance_percent": 69}, "interband_ε2": {"0.5 eV": 70, "0.75 eV": 41, "1 eV": 22, "1.25 eV": 20, "1.5 eV": 22, "2 eV": 17, "3 eV": 9.4, "5 eV": 4.9}, "plasmonic_quality_−ε1/ε2_at_633_nm": 0.75, "colour_CIELAB": {"L*": 88, "a*": -2, "b*": -1, "C*": 2}, "sunlight_absorbed_by_an_opaque_piece_percent": 27, "daylight_through_a_10_nm_film_percent": 19, "width_of_hyperbolic_range_eV": 0.0, "absorption_of_a_small_sphere_in_water_um2_per_um3": {"400 to 700 nm": 11, "700 to 1350 nm": 4.8}, "mean_interband_ε2_from_800_to_2500_nm": 33}, "ground_state": {"method": "r²SCAN", "program": "dft", "energy_above_hull_meV_per_atom": 89, "magnetic_order": "none"}, "notes_on_the_results": {"notes": ["A reflectance is a flat surface's at normal incidence, and the colour is that of its mirror reflection in daylight. They and ε are means over polarisations. The film is free-standing, and the sunlight is AM1.5G. The sphere is far smaller than the wavelength, and a value for a range is a mean over photon energy. The dip is the lowest clear local minimum from 390 to 750 nm, and its place is only rough.", "The crystal is so anisotropic that the film is calculated from the whole tensor of ε, and not from its mean. The film's value is the daylight that passes through flat grains which are much wider than the wavelength, averaged over all their orientations, for unpolarised light that falls face on. A single crystal 10 nm thick would pass 17 to 22%, depending on its orientation. A film whose grains are far smaller than its thickness would pass 20%, by Bruggeman's effective medium. We haven't tested either model of the grains against a measured film, and grains of a size between them can give a value outside both.", "The free electrons' plasma energy is 6.91 eV (7.7 across c and 4.9 along c). The plasmon is given for light polarised across c, where the crystal conducts best. With the transitions between bands, the lowest plasmon lies at 11.62 eV, where that polarisation's ε₁ rises through zero and ε₂, with the free electrons' part, is 1.2.", "Up to 8 eV, the mean ε₂ of the transitions between bands has a local peak of 5.2 at 5.2 eV. For light polarised across c, the ε₂ of the transitions between bands is already over 1 at 0.3 eV, the lowest energy that is looked at, so no onset is given. A clear window, in which it stays under 1 just above the plasmon, is looked for only where the plasmon lies under 5 eV.", "At 633 nm, by axis, ε is −26 + 19i across c and 11 + 17i along c. Depending on the polarisation, it reflects 81% across c and 46% along c, a contrast of 35 points.", "Between 0.5 and 5 eV, a small sphere of it in water absorbs with its most prominent peak at 4.12 eV, where its cross-section for each volume is 143 μm² per μm³ and ε is −3.3 + 2.5i for the polarisation that absorbs most. The sphere's plasmon needs ε₁ near −3.5 and a small ε₂.", "From 1.41 eV to 2.52 eV, ε₁ is negative for one polarisation and positive for another. But to count as hyperbolic it has to be larger in size than ε₂ in both, and no such range is 0.05 eV wide. Within that stretch it comes nearest at 1.84 eV, where ε is −27 + 24i across c and 10 + 13i along c."]}, "run_times": {"this_property": ["r²SCAN single point with independent-particle optics (6 atoms, 700 k-points, 83 bands, k·p interpolation between the k-points): 51 s on 4 vCPUs (AMD EPYC)."]}}